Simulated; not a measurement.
{"formula": "CuP", "space_group": "Cmcm", "property": "optical response and colour of a metal", "method": {"name": "r²SCAN", "program": "dft", "known_error": "In our tests on 21 metals, its reflectance near 633 nm missed the measured one by 4 percentage points in the median, but by 19 to 28 in copper, TiN and AuAl₂, and in an earlier test by 38 in VN."}, "notes": ["The spectrum is that of independent particles, without local fields or spin–orbit coupling. The free electrons' damping isn't calculated, but taken as 0.1 eV. The transitions between bands are smeared by 0.1 eV, and their lifetimes, which would smooth peaks and dips, are left out.", "A reflectance is a flat surface's at normal incidence, and the colour is that of its mirror reflection in daylight. They and ε are means over polarisations. The film is free-standing and has that mean ε, and the sunlight is AM1.5G. The sphere is far smaller than the wavelength, and a value for a range is a mean over photon energy. The dip is the lowest clear local minimum from 390 to 750 nm, and its place is only rough.", "r²SCAN puts the filled d bands of Cu too high, so any transitions from them begin too low, in a true metal by some tenths of an eV.", "The lowest plasmon is taken as the first energy at which ε₁ rises through zero with an ε₂ under 2, or under 5 if that zero is sharp. The strongest peak of energy loss can lie far higher. Over 8 eV ε₁ often grazes zero, so the plasmon can be many eV wide, and another zero could have counted. Its energy hasn't been tested against measurement."], "values": {"unscreened_plasma_energy_of_free_electrons_eV": 6.13, "least_unscreened_plasma_energy_over_polarisations_eV": 5.47, "polarisation_of_plasmon_and_onset": "along b", "lowest_plasmon_eV": 18.05, "interband_onset_eV": null, "reflectance_percent": {"450 nm": 39, "550 nm": 36, "633 nm": 33, "650 nm": 33}, "permittivity_at_633_nm": {"ε1": 2.5, "ε2": 8.2}, "dip_in_reflectance": {"wavelength_nm": 650, "reflectance_percent": 33}, "interband_ε2": {"0.5 eV": 24, "0.75 eV": 13, "1 eV": 7.8, "1.25 eV": 4.9, "1.5 eV": 4.3, "2 eV": 8.0, "3 eV": 8.7, "5 eV": 13}, "colour_CIELAB": {"L*": 67, "a*": -3, "b*": -4, "C*": 5}, "sunlight_absorbed_by_an_opaque_piece_percent": 44, "daylight_through_a_10_nm_film_percent": 41, "width_of_hyperbolic_range_eV": 0.0, "absorption_of_a_small_sphere_in_water_um2_per_um3": {"400 to 700 nm": 17, "700 to 1350 nm": 13}, "mean_interband_ε2_from_800_to_2500_nm": 9.5}, "structure": {"cell": {"a": 3.842, "b": 9.456, "c": 3.237}, "sites": [["Cu", "4c", 0, 0.2052, 0.25], ["P", "4c", 0, 0.5812, 0.25]], "relaxed_in": "r²SCAN", "starting_structure": "a calculated one from the Alexandria database"}, "ground_state": {"method": "r²SCAN", "program": "dft", "energy_above_hull_meV_per_atom": 116, "magnetic_order": "none"}, "notes_on_the_results": {"notes": ["The free electrons' plasma energy is 6.13 eV (5.5 along a, 6.8 along b and 6.1 along c). The plasmon is given for light polarised along b, where the crystal conducts best. That polarisation's ε₁ first rises through zero at 2.00 eV, but with an ε₂ of 12 that is too damped to count as a plasmon. The lowest zero that is sharp, or has little loss, is the plasmon at 18.05 eV.", "Up to 8 eV, the mean ε₂ of the transitions between bands has local peaks of 13 at 2.6 eV and 13 at 5.0 eV. For light polarised along b, the ε₂ of the transitions between bands is already over 1 at 0.3 eV, the lowest energy that is looked at, so no onset is given. A clear window, in which it stays under 1 just above the plasmon, is looked for only where the plasmon lies under 5 eV.", "At 633 nm, by axis, ε is 2.5 + 4.0i along a, −0.29 + 12i along b and 5.2 + 8.8i along c. Depending on the polarisation, it reflects 20% along a, 46% along b and 34% along c, a contrast of 25 points by the unrounded values.", "Between 0.5 and 5 eV, a small sphere of it in water absorbs with its most prominent peak at 1.57 eV, where its cross-section for each volume is 30 μm² per μm³ and ε is −3.7 + 3.4i for the polarisation that absorbs most. The sphere's plasmon needs ε₁ near −3.5 and a small ε₂.", "From 1.58 eV to 1.99 eV, ε₁ is negative for one polarisation and positive for another, and that is the widest of several such stretches. But to count as hyperbolic it has to be larger in size than ε₂ in both, and no such range is 0.05 eV wide. Within that stretch it comes nearest at 1.69 eV, where ε is −1.2 + 3.3i along a, −3.5 + 10i along b and 2.3 + 6.6i along c."]}, "run_times": {"this_property": ["r²SCAN single point with independent-particle optics (4 atoms, 1,056 k-points, 528-point k-mesh for the optics, 45 bands, k·p interpolation between the k-points): 23 s on 4 vCPUs (AMD EPYC)."]}}